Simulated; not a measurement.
{"formula": "Sr2CuAg4Al5", "space_group": "Amm2", "property": "plasma frequency and Fermi velocity", "method": {"name": "r²SCAN", "program": "The DFT code and BoltzTraP2 26.3.1", "known_error": "In our tests on 28 metals, its plasma frequencies missed the measured ones by 13% in the median and were mostly too high, most of all in the magnets Fe and FeSn, at 1.7 and 2.6 times the measured."}, "notes": ["BoltzTraP2 interpolated the bands from 368 irreducible k-points. The sums over the Fermi surface are at 300 K, without spin–orbit coupling. The plasma frequency is Drude's, unscreened. All electrons are taken to have one mean free path λ, which isn't calculated. Correlations that make electrons heavier are left out."], "structure": {"cell": {"a": 5.427, "b": 10.468, "c": 8.668}, "sites": [["Sr", "2a", 0, 0, 0], ["Sr", "2b", 0.5, 0, 0.3636], ["Cu", "2a", 0, 0, 0.6231], ["Ag", "4d", 0, 0.1845, 0.3974], ["Ag", "4e", 0.5, 0.1887, 0.9506], ["Al", "2b", 0.5, 0, 0.7564], ["Al", "8f", 0.2455, 0.2058, 0.6718]], "relaxed_in": "r²SCAN", "starting_structure": "a calculated one, made by putting other elements into a structure from the Materials Project or the Crystallography Open Database and relaxing it with the learned potential PET-OMat"}, "values": {"plasma_frequency_eV": 3.07, "rms_fermi_velocity_1e5_m_per_s": 5.05, "resistivity_times_mean_free_path_1e-16_ohm_m2": 28.1, "lowest_plasma_frequency_eV": 3.0, "highest_plasma_frequency_eV": 3.14, "resistivity_times_mean_free_path_along_best_axis_1e-16_ohm_m2": 26.2, "resistivity_times_mean_free_path_along_worst_axis_1e-16_ohm_m2": 29.9}, "ground_state": {"method": "r²SCAN", "program": "dft", "energy_above_hull_meV_per_atom": 17, "magnetic_order": "none"}, "notes_on_the_results": {"notes": ["The plasma frequency is 3.14 eV along b, 3.08 along c and 3.00 along a, with a root mean square of 3.07. On their own k-mesh, these sums have 0.29 states per eV and atom at the Fermi level.", "The resistivity times λ is 26.2 × 10⁻¹⁶ Ω m² along b, 28.4 along c and 29.9 along a, with a harmonic mean of 28.1."]}, "run_times": {"this_property": ["r²SCAN single point with band energies, 5 runs (12 atoms, 192 k-points): from 13 s (bands at 58 k-points) to 47 s (bands at 320 k-points) on 16 vCPUs (AMD EPYC), summing to 2.5 min.", "BoltzTraP2, band interpolation and Boltzmann transport, 3 runs (12 atoms, 5 bands): from 3 s (58 irreducible k-points) to 4 s (368 irreducible k-points) on 4 vCPUs (AMD EPYC), summing to 10 s.", "Together these used 41 vCPU-minutes."]}}